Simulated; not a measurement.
{"formula": "Fe2Al", "space_group": "C2/m", "property": "Bader charges", "method": {"name": "r²SCAN, with Bader's analysis of the density", "program": "our DFT code", "known_error": "In our tests on over 100 crystals, our DFT code's and VASP's mean charges of an element differed by 0.01 e in the median, and by about 0.3 e at most, in perchlorates, where our DFT code's match a calculation with all the electrons."}, "notes": ["Sites are numbered by element in the order of the structure's list, and are given only where an element's atoms differ by 0.05 e or more.", "A Bader charge is not an oxidation state: in a salt it's usually smaller, and in an alloy it also counts how the atoms share the space.", "Our own script averages the atoms' charges, and gives any maximum of the density on a bond between two like atoms of a non-metal or metalloid to those atoms.", "Electrons between the atoms, as in an electride, count as an atom's unless the density has a maximum there.", "The remaining notes are on the crystal's structure and ground state.", "r²SCAN puts the magnetic metals Cr, Fe and Co too low in energy beside many of their compounds, so one that has been made can seem unstable, most of all where that element is among its competing phases.", "r²SCAN can give a metal moments that are too large, or that the real one lacks, and can choose the wrong order."], "values": {"mean_charges_e": {"Fe": -0.54, "Al": 1.08}, "charges_of_unlike_sites_e": {"Fe1": -0.71, "Fe2": -0.36}, "mean_basin_volumes_Å3": {"Fe": 14.1, "Al": 9.3}}, "structure": {"cell": {"a": 9.232, "b": 3.084, "c": 5.557, "beta": 108.35}, "sites": [["Fe", "4i", 0.0089, 0, 0.243], ["Fe", "4i", 0.338, 0, 0.9267], ["Al", "4i", 0.3386, 0, 0.4011]], "relaxed_in": "r²SCAN", "starting_structure": "a calculated one from the Alexandria database"}, "ground_state": {"method": "r²SCAN", "program": "our DFT code", "energy_above_hull_meV_per_atom": 52, "magnetic_order": "ferromagnetic"}, "notes_on_the_results": {"notes": ["The remaining notes are on the crystal's structure and ground state.", "The crystal lies 52 meV per atom above another structure of this formula, one from Alexandria in space group P-3m1."]}, "run_times": {"this_property": ["Our DFT code, r²SCAN single point with Bader charges (6 atoms, 1,152 k-points, spin-polarised): 41 s on 16 vCPUs (Intel Xeon)."]}}